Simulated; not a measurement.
{"formula": "Zn2Mo3O8", "space_group": "P6_3mc", "property": "surface energy and band edges", "of": {"face": "(1 0 -1 0)", "termination": "2 O, with Zn2O2 at 0.89 Å beneath it as cut"}, "method": {"name": "r²SCAN+U (U = 2.7 eV on Mo) on a slab, with HSE06 for the band edges that are marked so", "program": "dft", "known_error": "In our tests on ten faces, ionisation energies were on average 0.4 eV off in HSE06 and 0.8 in r²SCAN, and up to 1.1 and 1.7 too low (MgO), and seven faces' affinities 0.3 and 0.4 eV off on average, and up to 0.9 and 1.2; the surface energy is untested. No slab in those tests had a U."}, "notes": ["The band edges are the crystal's own, and leave out the face's states in the gap.", "The cut isn't flat, but goes round some atoms.", "The cut breaks 10.5 Mo–O (2.08 to 2.15 Å) and 10.5 Zn–O (2.03 to 2.16 Å) bonds per nm², for the two new faces together.", "With a U, the d or f electrons at a face may have several states, and no other was sought.", "The slab is bare and stoichiometric. A learned potential (PET-OMat) chose its cut and starting positions, from which r²SCAN+U relaxed it, with its middle held. A reconstruction may have been missed.", "The remaining notes are on the crystal's structure and ground state.", "In our tests on oxides, the gap in r²SCAN with a U missed measured ones by 0.5 eV on average, and was about as often too wide as too narrow.", "A U works against bonds between atoms of Mo or W, and favours moments in their place: in our tests with r²SCAN, it removed the pairs of MoO₂'s measured structure, and took the real La₂Mo₂O₇ from 9 to 67 meV per atom above the hull. This crystal has such bonds, so its energy above the hull is probably too high."], "caution": "Some of these results are doubtful; see the notes after them.", "values": {"surface_energy_J_per_m2": 1.65, "ionisation_energy_eV": 6.58, "electron_affinity_eV": 4.17, "ionisation_energy_hse06_eV": 7.0, "electron_affinity_hse06_eV": 4.08, "gap_at_face_eV": 1.12, "filled_surface_states_above_valence_top_eV": 1.28, "tensile_surface_stress_averaged_over_directions_N_per_m": -1.4, "outer_atoms_move_out_from_slab_middle_A": {"O": -0.06}}, "measured": ["Measured on Zn2Mo3O8 (P63mc): electron affinity 4.4 eV (polycrystalline film, from UPS valence band edge and optical gap).", "Measured on Zn2Mo3O8 (P63mc): electron affinity 4.4 eV (film).", "Measured on Zn2Mo3O8 (P63mc): ionisation energy 6.3 eV (polycrystalline film, UPS).", "Measured on Zn2Mo3O8 (P63mc): ionisation energy 6.3 eV (film)."], "structure": {"cell": {"a": 5.773, "c": 9.91}, "sites": [["Zn", "2b", "1/3", "2/3", 0], ["Zn", "2b", "1/3", "2/3", 0.4318], ["Mo", "6c", 0.1454, 0.8546, 0.6982], ["O", "2a", 0, 0, 0.0554], ["O", "2b", "1/3", "2/3", 0.8039], ["O", "6c", 0.1669, 0.8331, 0.3146], ["O", "6c", 0.4882, 0.5118, 0.5831]], "relaxed_in": "r²SCAN+U (U = 2.7 eV on Mo)", "starting_structure": "a measured one from the Crystallography Open Database", "slab": {"atoms": 130, "thickness_A": 25.0, "surface_cell": {"a": 5.77, "b": 9.91, "gamma": 90.0}}}, "ground_state": {"method": "r²SCAN+U", "program": "dft", "energy_above_hull_meV_per_atom": 94, "magnetic_order": "none"}, "notes_on_the_results": {"notes": ["The surface stress isn't converged with thickness: a thinner slab gives -1.0 N/m.", "Another cut of this face gives 1.93 J/m²."]}, "run_times": {"this_property": ["The learned potential PET-OMat, first guess at the structure, which DFT may not use (26 atoms): 9 s on 4 vCPUs (Intel Xeon).", "The learned potential PET-OMat, screening and relaxations of candidate slabs, 4 runs: from 2.2 min (at most 128 atoms, 1 face) to 7.8 min (at most 200 atoms, 7 faces) on 16 vCPUs, summing to 19 min.", "r²SCAN+U single point, 10 runs (cell with vacuum): from 25 s (78 atoms, 6 k-points) to 2.5 min (156 atoms, 9 k-points) on 16 vCPUs (AMD EPYC), summing to 12 min.", "r²SCAN+U single point, 4 runs: from 14 s (26 atoms, 48 k-points) to 2.8 min (78 atoms, 15 k-points, cell with vacuum) on 4 vCPUs, summing to 3.8 min.", "r²SCAN+U single point (26 atoms, 700 k-points): 3 s on one H100 GPU.", "r²SCAN+U relaxation in a fixed cell, 6 runs (cell with vacuum): from 59 s (78 atoms, 6 k-points, 8 steps) to 4.1 min (130 atoms, 12 k-points, 8 steps) on 16 vCPUs, summing to 15 min.", "r²SCAN+U single point with band energies, 3 runs (cell with vacuum): from 3.4 min to 4.5 min (both of those: 130 atoms, 15 k-points, bands at 18 k-points) on 16 vCPUs (AMD EPYC), summing to 12 min.", "r²SCAN+U single point with band energies (26 atoms, 48 k-points, bands at 1 k-point): 11 s on 4 vCPUs (AMD EPYC).", "HSE06 single point with band energies (26 atoms, 48 k-points, bands at 1 k-point): 48 s on 16 vCPUs (AMD EPYC).", "HSE06 single point, 2 runs (78 atoms, 6 k-points, cell with vacuum): 72 to 78 min each on 16 vCPUs (AMD EPYC).", "HSE06 single point (104 atoms, 4 k-points, cell with vacuum): 57 min on 32 vCPUs (AMD EPYC).", "Together these used 86 vCPU-hours and 3 s of an H100.", "These runs were for 4 cuts of its faces together."]}}